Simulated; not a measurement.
{"formula": "HfZr3O8", "space_group": "P1", "property": "electronic permittivity and Born charges", "method": {"name": "HSE06 perturbation theory, with the ions held, on the structure from r²SCAN", "program": "dft", "known_error": "In our tests of HSE06 on 19 crystals without moments, the electronic permittivity was typically 2% from the measured one, and at worst 35% too low."}, "notes": ["Those differ slightly, which adds to the error of any difference between the runs, and can by itself fail a check.", "The indices and the reflectance, at normal incidence, hold well below the gap and above the vibrations, and the polarisability is by Clausius and Mossotti's relation. A single permittivity is a mean over directions, and the single index and the reflectance follow from the mean electronic permittivity. The principal indices are listed lowest first, and the birefringence is their spread.", "Tensors have x along a and y in the plane of a and b, and a Born tensor is that of the atom at its site's listed position, with a row for each direction of the field. An element's sites are numbered in the structure's order.", "The structure's stability wasn't tested in HSE06.", "The values leave out spin–orbit coupling.", "The remaining notes are on the crystal's structure and ground state.", "The gap in r²SCAN is typically 20 to 30% too narrow, by our tests."], "caution": "Some of these results are doubtful; see the notes after them.", "values": {"electronic_permittivity": 4.63, "refractive_index": 2.15, "principal_refractive_indices": [2.129, 2.137, 2.186], "birefringence": 0.056, "reflectance_below_the_gap": 0.133, "electronic_polarisability_Å3_per_formula_unit": 17.8, "electronic_permittivity_tensor": [[4.78, 0.01, 0], [0.01, 4.57, 0], [0, 0, 4.53]], "born_charges_e": [{"site": "Hf", "mean": 5.21, "tensor": [[5.46, -0.15, -0.35], [-0.22, 5.04, 0.02], [-0.01, -0.04, 5.13]]}, {"site": "Zr1", "mean": 5.29, "tensor": [[5.65, -0.17, 0.33], [-0.24, 5.08, -0.02], [-0.07, 0.01, 5.14]]}, {"site": "Zr2", "mean": 5.28, "tensor": [[5.52, 0.14, 0.28], [0.28, 5.18, 0.06], [0.01, -0.02, 5.14]]}, {"site": "Zr3", "mean": 5.28, "tensor": [[5.52, 0.22, -0.32], [0.25, 5.07, -0.06], [0.03, 0.05, 5.25]]}, {"site": "O1", "mean": -2.67, "tensor": [[-3.0, -0.73, 0.77], [-0.72, -2.54, -0.3], [0.95, -0.27, -2.48]]}, {"site": "O2", "mean": -2.67, "tensor": [[-3.02, -0.75, -0.78], [-0.72, -2.51, 0.27], [-0.98, 0.25, -2.49]]}, {"site": "O3", "mean": -2.65, "tensor": [[-2.91, 0.68, -0.74], [0.67, -2.52, -0.32], [-0.93, -0.3, -2.51]]}, {"site": "O4", "mean": -2.68, "tensor": [[-3.0, 0.74, 0.8], [0.74, -2.56, 0.3], [0.98, 0.28, -2.49]]}, {"site": "O5", "mean": -2.6, "tensor": [[-2.55, -0.26, 0.14], [-0.21, -2.55, 0.27], [0.18, 0.26, -2.69]]}, {"site": "O6", "mean": -2.61, "tensor": [[-2.57, -0.27, -0.11], [-0.24, -2.57, -0.26], [-0.14, -0.21, -2.68]]}, {"site": "O7", "mean": -2.59, "tensor": [[-2.56, 0.29, -0.1], [0.22, -2.56, 0.27], [-0.14, 0.23, -2.67]]}, {"site": "O8", "mean": -2.59, "tensor": [[-2.54, 0.26, 0.09], [0.2, -2.56, -0.25], [0.12, -0.23, -2.67]]}]}, "structure": {"cell": {"a": 5.062, "b": 5.088, "c": 5.276, "alpha": 89.92, "beta": 89.98, "gamma": 89.85}, "sites": [["Hf", "1a", 0, 0, 0], ["Zr", "1a", 0.0015, 0.4996, 0.5627], ["Zr", "1a", 0.534, 0.9992, 0.501], ["Zr", "1a", 0.5339, 0.4999, 0.0624], ["O", "1a", 0.1996, 0.8585, 0.6688], ["O", "1a", 0.2, 0.3551, 0.8999], ["O", "1a", 0.3337, 0.8597, 0.1672], ["O", "1a", 0.3392, 0.361, 0.4006], ["O", "1a", 0.732, 0.7508, 0.8025], ["O", "1a", 0.7329, 0.2495, 0.7626], ["O", "1a", 0.8059, 0.7519, 0.3005], ["O", "1a", 0.807, 0.2502, 0.261]], "relaxed_in": "r²SCAN", "starting_structure": "an ordered model of a disordered alloy, made by putting other elements into a structure from the Materials Project or the Crystallography Open Database and relaxing it with the learned potential PET-OMat"}, "ground_state": {"method": "r²SCAN", "program": "dft", "energy_above_hull_meV_per_atom": 18, "magnetic_order": "none"}, "notes_on_the_results": {"notes": ["The field's k-mesh was a little too coarse. So HSE06's response is corrected by two thirds of the change that r²SCAN shows from that mesh to a converged one, since HSE06's electronic permittivity changed by about that share in our tests. Uncorrected, the mean electronic permittivity is 4.56."]}, "run_times": {"this_property": ["HSE06 single point (12 atoms, 16 k-points): 13 s on 16 vCPUs (AMD EPYC).", "HSE06 DFPT permittivity and Born charges with their ground state (12 atoms, 16 k-points): 3.2 min on 16 vCPUs (AMD EPYC).", "r²SCAN DFPT permittivity and Born charges with their ground state (12 atoms, 16 k-points): 64 s on 4 vCPUs (AMD EPYC).", "r²SCAN DFPT permittivity and Born charges with their ground state (12 atoms, 72 k-points, further k-points of its own for the field's response): 3 s on one H100 GPU.", "Together these used 59 vCPU-minutes and 3 s of an H100."]}}